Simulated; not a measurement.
{"formula": "Bi2AmO4I", "space_group": "P4/mmm", "property": "refractive index and optical absorption", "method": {"name": "r²SCAN by independent particles, moved to HSE06's gap, without excitons, local fields, phonons or spin–orbit coupling", "program": "dft", "known_error": "In our test on PbTe, whose gap spin–orbit coupling nearly closes, this method falsely made it a solar cell of 28% efficiency."}, "notes": ["Spin–orbit coupling, which is left out, splits a partly filled f shell, and may change the gap and this spectrum markedly.", "The onsets share the error of HSE06's gap. We have no test on such magnets, and in our tests on four magnetic dioxides of actinides HSE06 missed the measured gap by 0.3 eV on average.", "The remaining notes are on the crystal's structure and ground state.", "Nearly all the compounds of Am from which the hull is built are copies of like elements' compounds, so a missing competing phase is likelier than usual.", "A partly filled 5f shell has several states in r²SCAN, and a calculation can end in one that is up to 0.1 eV per atom above the lowest, with another gap and another ranking of the magnetic orders. In our tests against measurement, r²SCAN bound trivalent americium too weakly, by about 0.8 eV for each Am atom, and tetravalent by 0.4. So it can make americium divalent where it really isn't.", "The ground state's moments on americium are the spins alone, without the orbital moments that spin–orbit coupling brings. In trivalent americium, the usual kind, the orbital moment cancels the spin, so americium may really have no moment.", "r²SCAN puts the filled 5f levels of americium too high and the empty ones too low, so the real gap may be much wider than r²SCAN's, as it was by 1.5 to 2 eV in our tests of three dioxides.", "With spin–orbit coupling a gap in r²SCAN is usually too narrow, so it needn't be nearer the real one than the gap without.", "r²SCAN can choose the wrong magnetic order, or give one to a crystal that really has none."], "caution": "Some of these results are doubtful; see the notes after them.", "structure": {"cell": {"a": 3.963, "c": 9.734}, "sites": [["Bi", "2g", 0, 0, 0.2584], ["Am", "1c", 0.5, 0.5, 0], ["O", "4i", 0, 0.5, 0.1489], ["I", "1d", 0.5, 0.5, 0.5]], "relaxed_in": "r²SCAN", "starting_structure": "a guess, made by putting other elements into another crystal's structure, with its cell estimated from like compounds, by learned potentials and a fit to DFT's volumes"}, "values": {"refractive_index_at_long_wavelengths": 2.33, "electronic_permittivity": 5.44, "refractive_index_at_589_nm": 2.42, "refractive_index_at_589_nm_by_polarisation": {"across c": 2.46, "along c": 2.35}, "birefringence_at_long_wavelengths": 0.099, "birefringence_at_589_nm": 0.119, "abbe_number": null, "onset_of_direct_absorption_at_1_per_μm_eV": 3.19, "onset_above_band_gap_eV": 1.49, "onset_of_direct_absorption_at_10_per_μm_eV": 3.94, "direct_absorption_at_589_nm_per_μm": 0.27, "efficiency_of_an_ideal_solar_cell_0.5_μm_thick_by_direct_absorption_percent": 8.7}, "ground_state": {"method": "r²SCAN", "program": "dft", "energy_above_hull_meV_per_atom": 0, "magnetic_order": "antiferromagnetic"}, "notes_on_the_results": {"notes": ["Spin–orbit coupling takes much of r²SCAN's gap, so this spectrum, which lacks it, may be far from the real one.", "Every transition is moved up by 1.50 eV, which makes the least direct gap 1.71 eV, as in HSE06. That is also its band gap, to within 0.02 eV.", "The transition across r²SCAN's least direct gap is weak: its Kane energy 2|p|²/m is 0.01 eV, as a mean over polarisations (0.01 across c and 0.03 along c). That is summed over the 3 transitions within about 0.03 eV of the lowest. The first transition at that point whose mean Kane energy is 1 eV or more lies 1.93 eV higher.", "Direct absorption that is under 1 per μm, but can still matter in a thick piece, begins at the least direct gap of 1.71 eV.", "Some polarisation reaches 1 per μm at 2.54 eV, and at 3.32 eV all of them do, a spread of 0.78 eV. By axis, it is first reached at 3.32 eV across c and 2.54 eV along c. In between, the strongest absorption falls back to 0.49 per μm, at 2.72 eV.", "Up to 9 eV, the mean ε₂, smoothed by 0.1 eV, has peaks of 7.0 at 5.7 eV and 11 at 7.2 eV.", "Light of 589 nm lies above the direct gap, so the index there is the real part of a complex one, which we haven't tested and which can change fast with the wavelength. The mean index rises by 0.0748 from 656 to 486 nm, for an Abbe number of 19.1, which doesn't count, since the crystal absorbs at or near those wavelengths.", "Sunlight (AM1.5G) offers 22.7 mA/cm² above the band gap of 1.69 eV, of which a film 500 nm thick on a mirror, with no reflection at its front, absorbs 7.0. With only the radiative loss of a perfect absorber with that gap, a film's efficiency would be 8.7%. That is as uncertain as the absorption near the edge.", "The shift exceeds the gap that it corrects, so the strength of the absorption near the edge is uncertain. Where that absorption is strong, the index is uncertain too, even at long wavelengths. In a magnet one shift for all transitions is crude, and those within an ion's own shell, which colour many such crystals, are missing. With Bi and Am, spin–orbit coupling could lower the edge by anything from almost nothing to about 1.2 eV, and no value from this spectrum is corrected for that. If p, d or f levels of Bi, Am and I form a band edge, spin–orbit coupling mixes them, which can brighten a weak or forbidden transition, though not one that parity forbids, and can shrink the spread between polarisations. r²SCAN misplaces the f levels of Am, so the transitions from or to them are unreliable."]}, "run_times": {"this_property": ["HSE06 single point with band energies, 2 runs (16 atoms, 32 k-points, bands at 2 k-points, spin-polarised): 2.4 to 4.6 min each on 16 vCPUs (Intel Xeon).", "PBEsol+U single point, 2 runs (16 atoms, 9 k-points, spin-polarised): 15 to 18 s each on 4 vCPUs (Intel Xeon).", "PBEsol+U search for the lowest filling of the orbitals (16 atoms, 9 k-points, spin-polarised, light settings): 16 s on 4 vCPUs (Intel Xeon).", "r²SCAN single point with independent-particle optics, 2 runs (16 atoms, 400 k-points, spin-polarised): 43 s (1 k-point for the optics, 44 empty bands) and 21 min (84 empty bands, k·p interpolation between the k-points) on 16 vCPUs.", "Together these used 7.7 vCPU-hours."]}}